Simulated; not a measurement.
{"material": "amorphous Nb₇₃La₂₀Si₇ oxide", "nominal_atomic_percent": {"La": 6.13, "Nb": 22.36, "O": 69.37, "Si": 2.14}, "how_its_cells_were_made": "The learned potential PET-MAD-S 1.6 cooled 6 melts of about 98 atoms (starting temperature 3300 to 3700 K) at 72 to 82 K/ps, with its pressure corrected to DFT's, to 45% of their starting temperature, and then to 300 K in a few ps. VASP, in r²SCAN+rVV10 without spin, then relaxed each glass's atoms and volume at 0 K. Springs kept the hot anions from pairing. So fast a quench leaves more disorder than a real glass has, and the composition may really crystallise or unmix.", "cells": 6, "density": {"method": "The volume that VASP's r²SCAN+rVV10 gave after the learned potential's quench.", "known_error": "It was 4% from the measured density (root mean square) in 45 oxide glasses and dense films.", "g_per_cm3": 4.74}, "thermal_conductivity": {"method": "Calculated by the harmonic theory of Allen and Feldman, in r²SCAN+rVV10 without spin, by our plane-wave PAW DFT code. That relaxed each cell's atoms again at its volume, to 0.003 eV/Å, and found its force constants by perturbation theory, at 500 eV and Γ. They were interpolated to 4×4×4 wavevectors, with the long-ranged forces of the Born charges. A mode's diffusivity sums its couplings to the others by the heat flux, and we gave that sum's delta function a Gaussian's standard deviation of 1 to 1.1 meV, which is four spacings of the lower half of the modes. The modes have Bose–Einstein statistics, and the structure is frozen at every temperature. Anharmonicity, the long free paths of sound waves, any electrons' heat and a film's interfaces are left out.", "known_error": "It usually reads low, and it failed its check on films. For about 55 bulk oxide glasses at room temperature, it gave a median 0.8 of the measured value, and 0.65 to 1.1 for eight in ten. About a quarter of those were measured as diffusivities, which we multiplied by our own heat capacities. For 19 oxide and nitride films the median was 0.8 too, but that range was 0.5 to 1.6, and it predicted the changes between one laboratory's films no better than assuming none. In–Zn and In–Ga–Zn oxides read 0.45 to 0.75, and no oxide of Hf or Zr could be checked. Other temperatures are nearly unchecked, and the cold values can be much lower still, as Si₃N₄'s was at 100 K.", "numerical_tests": "In tests on three to fourteen oxide cells each, other k-points, a higher cutoff or HSE06 moved the value at 300 K by under 2%. Twice the atoms moved Al₂O₃'s by 2%, and SiO₂'s by −1 ± 8%. VASP's force constants, with our own sum, agreed within 3% in two cells.", "cautions": ["Some of these results are doubtful; see the notes after them."], "at_300_k_w_per_m_k": 0.732, "its_standard_error_over_the_cells": 0.03, "by_cell_at_300_k_w_per_m_k": {"1": 0.77, "2": 0.724, "3": 0.707, "4": 0.852, "5": 0.691, "6": 0.649}, "thermal_diffusivity_at_300_k_mm2_per_s": 0.341, "by_temperature_w_per_m_k": {"100 K": 0.392, "150 K": 0.524, "200 K": 0.616, "250 K": 0.683, "300 K": 0.732, "400 K": 0.796, "500 K": 0.833, "600 K": 0.856}, "notes_on_the_results": {"cautions": ["In cell 4, some interpolated modes away from Γ are imaginary, and are left out.", "In cell 4, halving or doubling the Gaussian changes the value at 300 K by 22%.", "In cell 4, halving or doubling the Gaussian changes the value at 100 K by 41%."]}}, "minimum_thermal_conductivity": {"method": "Cahill and Pohl's formula, for comparison, with the speeds of sound from Voigt's averages of VASP's r²SCAN+rVV10 elastic constants. For those a learned potential proposed how the ions follow a strain.", "known_error": "For about 75 oxides and nitrides, the value at 300 K was a median 1.0 times the measured one, and 0.7 to 1.6 for eight in ten. Such cells' Young's moduli average about a fifth under the measured ones, so the speeds are probably a tenth low.", "longitudinal_and_transverse_speeds_km_per_s": [4.42, 2.36], "at_300_k_w_per_m_k": 0.79, "at_high_temperature_w_per_m_k": 0.86}, "thermodynamics": {"method": "Our harmonic sums over the same r²SCAN+rVV10 modes of our DFT code, at constant volume.", "known_error": "They weren't checked against measurements. They leave out anharmonicity, expansion, the glass transition and the configurational entropy.", "heat_capacity_j_per_g_k": {"100 K": 0.196, "150 K": 0.289, "200 K": 0.359, "250 K": 0.412, "300 K": 0.452, "400 K": 0.505, "500 K": 0.536, "600 K": 0.556}, "vibrational_entropy_at_300_k_j_per_k_and_mole_of_atoms": 20.2, "zero_point_energy_mev_per_atom": 71.0}, "vibrations": {"method": "Our sums over the same harmonic r²SCAN+rVV10 modes and Allen–Feldman diffusivities of our DFT code, with the cells pooled. A participation ratio is 1 where all atoms share a mode's energy equally.", "known_error": "They weren't checked against measurements. In four cells of various glasses, VASP's wavenumbers agreed within about 5 cm⁻¹ (root mean square). So small a cell describes the lowest band poorly, and overstates a localised mode's participation ratio.", "columns": ["per cent of the modes", "their mean diffusivity in mm²/s", "per cent of the conductivity at 300 K", "their mean participation ratio at Γ", "per cent of the infrared intensity at Γ, by the Born charges of every cell"], "by_wavenumber_per_cm": {"0 to 100": [10.1, 0.607, 24.2, 0.26, 1.1], "100 to 200": [18.2, 0.376, 25.8, 0.4, 6.2], "200 to 300": [17.7, 0.311, 19.3, 0.43, 13.5], "300 to 400": [14.6, 0.275, 12.6, 0.38, 14.0], "400 to 500": [11.1, 0.224, 6.9, 0.28, 12.4], "500 to 600": [7.5, 0.204, 3.5, 0.2, 13.3], "600 to 700": [7.1, 0.262, 3.5, 0.22, 19.3], "700 to 800": [4.4, 0.339, 2.2, 0.23, 8.6], "800 to 900": [5.4, 0.249, 1.6, 0.16, 6.8], "900 to 1000": [2.9, 0.138, 0.4, 0.09, 3.0], "1000 to 1100": [1.0, 0.089, 0.1, 0.04, 1.7]}}, "dielectric_response": {"method": "Perturbation theory in r²SCAN+rVV10 by our DFT code, on a shifted 2×2×2 mesh, with the ions' part from the harmonic modes at Γ. One soft mode can dominate that part in a cell, so these are medians over every cell.", "known_error": "These weren't themselves checked against measurements. In 356 oxide cells both constants were a median 2% above those of a method in VASP, whose static constant erred by about 25% against measured oxides. That one was 1.6 to 1.8 times too high for five of nine films with much La or Zr, and only 0.4 to 0.6 of the four highest measured constants, those of Nb₂O₅, SrTa₂O₆, LaLuO₃ and a bismuth borate.", "electronic_dielectric_constant": 4.29, "static_dielectric_constant": 20.7, "mean_born_charges_e": {"La": 4.55, "Nb": 5.8, "O": -2.4, "Si": 3.99}}, "run_times": ["r²SCAN+rVV10 relaxation, perturbation theory with a field and Allen–Feldman sums in our DFT code, 6 runs (98 to 101 atoms): 514 to 638 s each on 16 vCPUs (AMD EPYC)."]}